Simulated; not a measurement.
{"formula": "Sr2InSbO6", "space_group": "C2/m", "property": "phonon spectrum", "method": {"name": "harmonic phonons by finite displacements in r²SCAN", "program": "Our DFT code for the forces and phonopy 4.13 for the interpolation, with our own scripts for the force constants and sums", "known_error": "In our tests of r²SCAN, 11 of 136 crystals with a measured structure had an imaginary mode, and in 7 crystals whose lowest mode was at 20i to 73i cm⁻¹, VASP's lay within 9 cm⁻¹ of it."}, "notes": ["The force constants are from frozen waves at 6 distinct wavevectors, on a superlattice that is at least 11 Å across.", "The LO–TO splitting is from Born charges and ε∞ found by perturbation theory in our DFT code with r²SCAN.", "The zone's boundary is listed only where a wave doubles the cell.", "The dispersion's lines are in the reciprocal axes of the conventional cell, and run from Γ up to the wave that doubles the primitive cell. A point with * is interpolated, which is least sure for the lowest branches, and can make a real mode imaginary. At ζ = 0 the longitudinal modes have their shift for that direction.", "A negative frequency is an imaginary one.", "Wavevectors q are in the reciprocal axes of the conventional cell.", "The values leave out spin–orbit coupling.", "The remaining notes are on the crystal's structure and ground state.", "The gap in r²SCAN is typically 20 to 30% too narrow, by our tests."], "caution": "Some of these results are doubtful; see the notes after them.", "values": {"has_imaginary_modes": true, "most_imaginary_frequency_cm-1": -71, "most_imaginary_at": "q = (1, 0, 0)", "highest_frequency_cm-1": 755, "optical_frequencies_at_gamma_cm-1": [75, 82, 114, 138, 142, 145, 152, 165, 199, 213, 229, 232, 238, 266, 308, 312, 327, 358, 372, 383, 417, 526, 528, 637, 640, 662, 754], "frequencies_at_zone_boundary_cm-1": {"q = (1, 0, 0)": [-71, 79, 91, 122, 122, 124, 135, 147, 147, 148, 181, 194, 211, 245, 258, 272, 300, 305, 315, 349, 368, 401, 428, 446, 531, 636, 638, 657, 695, 742], "q = (1, 0, 1/2)": [56, 86, 88, 104, 109, 116, 116, 140, 173, 187, 194, 202, 203, 210, 212, 259, 292, 313, 324, 344, 346, 379, 437, 458, 590, 593, 595, 602, 746, 754], "q = (1/2, 1/2, 0)": [58, 75, 98, 98, 121, 125, 148, 157, 174, 184, 193, 197, 210, 214, 253, 261, 279, 292, 340, 349, 373, 387, 415, 419, 589, 598, 606, 612, 742, 751], "q = (0, 0, 1/2)": [67, 72, 78, 91, 113, 123, 133, 137, 162, 178, 190, 206, 208, 213, 217, 258, 280, 324, 333, 343, 346, 360, 449, 452, 587, 595, 598, 604, 746, 753], "q = (1/2, 1/2, 1/2)": [88, 97, 100, 104, 111, 124, 125, 129, 150, 168, 204, 210, 229, 234, 244, 249, 291, 320, 327, 341, 361, 371, 433, 451, 529, 638, 648, 651, 709, 734]}, "dispersion_cm-1": {"(ζ, 0, 0)": {"ζ = 0": [0, 0, 0, 75, 82, 114, 138, 145, 152, 157, 165, 199, 229, 231, 238, 256, 266, 308, 312, 358, 372, 383, 417, 429, 526, 528, 637, 661, 729, 754], "ζ = 1/2*": [-55, 65, 94, 101, 108, 121, 131, 144, 151, 154, 171, 202, 212, 241, 242, 259, 287, 301, 313, 359, 364, 403, 414, 437, 528, 577, 636, 657, 712, 752], "ζ = 1": [-71, 79, 91, 122, 122, 124, 135, 147, 147, 148, 181, 194, 211, 245, 258, 272, 300, 305, 315, 349, 368, 401, 428, 446, 531, 636, 638, 657, 695, 742]}, "(0, ζ, 0)": {"ζ = 0": [0, 0, 0, 75, 82, 138, 142, 145, 150, 152, 165, 212, 213, 232, 238, 249, 277, 308, 327, 358, 372, 383, 402, 417, 526, 528, 640, 662, 734, 754], "ζ = 1/2*": [69, 75, 101, 106, 120, 121, 142, 149, 160, 173, 193, 210, 217, 225, 250, 268, 287, 287, 320, 356, 370, 393, 412, 425, 562, 605, 615, 638, 738, 746], "ζ = 1": [-71, 79, 91, 122, 122, 124, 135, 147, 147, 148, 181, 194, 211, 245, 258, 272, 300, 305, 315, 349, 368, 401, 428, 446, 531, 636, 638, 657, 695, 742]}, "(0, 0, ζ)": {"ζ = 0": [0, 0, 0, 75, 82, 114, 138, 145, 146, 152, 170, 199, 215, 229, 238, 261, 266, 312, 313, 340, 372, 383, 417, 453, 526, 528, 637, 649, 740, 754], "ζ = 1/4*": [37, 57, 89, 102, 111, 123, 125, 138, 141, 149, 159, 202, 209, 229, 242, 260, 277, 309, 318, 340, 364, 377, 430, 456, 549, 549, 627, 637, 742, 754], "ζ = 1/2": [67, 72, 78, 91, 113, 123, 133, 137, 162, 178, 190, 206, 208, 213, 217, 258, 280, 324, 333, 343, 346, 360, 449, 452, 587, 595, 598, 604, 746, 753]}}, "density_of_states": {"bin_width_cm-1": 40, "percent_of_modes": [0, 4, 13, 11, 9, 9, 6, 7, 8, 5, 4, 2, 0, 2, 3, 6, 2, 0, 6], "percent_imaginary": 0.3}, "mean_frequency_cm-1": null, "zero_point_energy_meV_per_atom": null, "vibrational_entropy_J_per_K_mol_atoms": null, "isochoric_heat_capacity_J_per_K_mol_atoms": null}, "structure": {"cell": {"a": 9.905, "b": 5.73, "c": 5.787, "beta": 125.36}, "sites": [["Sr", "4i", 0.249, 0, 0.741], ["In", "2a", 0, 0, 0], ["Sb", "2d", 0, 0.5, 0.5], ["O", "4i", 0.2608, 0, 0.1845], ["O", "8j", 0.0422, 0.258, 0.3039]], "relaxed_in": "r²SCAN", "starting_structure": "a calculated one from the Alexandria database"}, "ground_state": {"method": "r²SCAN", "program": "our DFT code", "energy_above_hull_meV_per_atom": 0, "magnetic_order": "none"}, "notes_on_the_results": {"notes": ["There are imaginary modes at 1 of the 6 wavevectors that were calculated. The lowest calculated mode is 71i cm⁻¹ at the zone-boundary point q = (1, 0, 0). It has 57% of its kinetic energy on O and 43% on Sr. O moves furthest. So the crystal would distort at 0 K, unless zero-point motion prevents it. Heat can make such a structure stable, which harmonic phonons can't show.", "The optical frequencies at Γ are without the shift of the longitudinal modes, which takes none above the highest.", "The sums over the modes don't count as values, since they need every mode to be real. With every imaginary mode, which is 0.3% of all, taken as a real one of the same size, the sums over the zone give a mean frequency of 309 cm⁻¹, a zero-point energy of 57.5 meV per atom, and at 298 K an entropy of 23.4 and a heat capacity of 20.2 J/(K·mol of atoms). The lowest gap in the spectrum runs from 465 to 526 cm⁻¹."]}, "run_times": {"this_property": ["Our DFT code, r²SCAN single point, 23 runs (10 atoms, 128 k-points): 13 to 19 s each on 4 vCPUs, summing to 6.3 min.", "Our DFT code, r²SCAN single point, 62 runs (20 atoms, 64 k-points): 7 to 15 s each on 16 vCPUs, summing to 11 min.", "Our DFT code, r²SCAN DFPT permittivity and Born charges with their ground state (10 atoms, 5×5×5 k-mesh, further k-points of its own for the field's response): 22 s on 16 vCPUs (AMD EPYC).", "phonopy, phonon spectrum and thermal properties from given force constants (10 atoms): 5 s on 4 vCPUs (Intel Xeon).", "phonopy, phonon density of states from given force constants (10 atoms): 3 s on 4 vCPUs (Intel Xeon).", "phonopy, phonon dispersion from given force constants (10 atoms): 2 s on 4 vCPUs (Intel Xeon).", "Together these used 3.5 vCPU-hours."]}}